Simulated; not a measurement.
{"material": "amorphous SiO₂/largely crystalline HfO₂ with an oxide layer of 50% Nd and 50% P", "family": "dipole layers between amorphous silica and largely crystalline hafnia", "design": {"dopant": "Nd", "codopant": "P", "share": 50}, "added_cations_1e14_per_cm2": {"Nd": 3.63, "P": 3.63}, "method": "Learned potentials made this structure. NEP89 quenched the two films, and PET-MAD relaxed them, and then, with every mass set to 25 u, melted the middle of the stack at 5000 K, held it at 3200 K for 4.5 ps, cooled it to 1400 K in 9 ps and then to 100 K, and relaxed it. r²SCAN in our DFT code at 500 eV (PAW, Γ point, dipole correction) then relaxed it for up to 12 steps, towards 0.12 eV/Å. Atoms tagged 0 stayed where the potentials put them, and those tagged 2 moved as one body. The undoped stacks' and crystalline oxides' values were calculated beforehand in our DFT code, with the same PAW files. A threshold shift is the vacuum step of a blank, which is the same stack with a layer of HfO₂, less this stack's. The learned potential is poor for open 4f shells, so it melted La in place of Nd, and only the DFT relaxation tells the two apart. There Nd is trivalent, with its 4f electrons held in the core, so their levels are left out of the gap. In trials with P alone, no chain of bonds joined the silica to the hafnia in 3 of 16 cells. The shift of such a cell is that of two separate faces with the oxide between them, and not of a bonded gate stack.", "check_against_measurements": "This method missed its check: for six elements, differences between mean shifts were 0.32 V off, where 0.25 was allowed and predicting no change gives 0.44. That supports a large change's direction, and not its size. The other quantities are unchecked. No measured shift was compared for Nd. No measured shift was compared for P.", "limits": "There is no silicon channel, gate metal or fixed charge, and the layer was put at the interface by hand. The potentials have no explicit long-range electrostatics. PET-MAD's energies favour large dipoles more than r²SCAN's do, so it probably exaggerates differences between layers. The slab's free faces can set its gap. The melt's height is fixed by an assumed volume for each oxide, which the added thickness mostly repeats.", "note": "This is one small glass. Its step scatters from glass to glass by 0.6 to 1.2 V, depending on the layer, so only the mean of many is a prediction. A state's shares are as our DFT code divides it among the atoms, and another division would give other shares.", "caution": "Some of these results are doubtful; see the notes after them.", "zero_of_the_shifts": "The blank only adds HfO₂ to HfO₂, which should shift nothing, yet its vacuum step lies 0.26 ± 0.05 V from that of the stack with no layer, for an unknown cause. So the zero of these shifts is unsure by about that much, and those from the blank were mostly more negative than the measured ones.", "threshold_shift_of_all_cells_V": {"mean": -0.519, "standard_error": 0.081, "cells": 128, "mean_from_the_stack_with_no_layer": -0.254}, "r2SCAN": {"vacuum_step_hafnia_less_silica_eV": -0.868, "slab_gap_eV": 4.343, "highest_filled_state_shares": {"Si": 0.0, "O": 0.96, "Hf": 0.04, "P": 0.0, "Nd": 0.0}, "lowest_empty_state_shares": {"Si": 0.05, "O": 0.55, "Hf": 0.22, "P": 0.01, "Nd": 0.17}, "threshold_shift_V": -0.911, "largest_force_left_eV_per_angstrom": 0.223, "dopants": {"Nd": {"effective_coordination_number": 5.24, "oxygen_bond_angstrom": 2.397, "share_of_its_oxygens_on_Si": 0.38, "share_of_its_oxygens_on_Hf": 0.31}, "P": {"effective_coordination_number": 3.95, "oxygen_bond_angstrom": 1.545, "share_of_its_oxygens_on_Si": 0.0, "share_of_its_oxygens_on_Hf": 0.69}}, "Si_O_Si_bridges": 45, "oxygens_on_one_Si": 6, "O_O_bonds": 0}, "structure_from_the_learned_potentials": {"cell_angstrom": [10.5, 10.5, 30.0], "elements": "Si O O Si O O O O O O O O O O Si O O O O Si O Si O Si O O O Si O O Si O Si Si O O O O O Si O O Si Si Si Si Si O O O O O O Si Si O O O Si Si Si Si O O O O O O Si Si O O O O O Hf O O Hf Hf O O O Hf Hf O Hf O Hf O O Hf O O O O O O O O O O Hf Hf O Hf O Hf Hf Hf O O Hf O O O O O O O O Hf O O O O O O Hf O O Hf O Hf Hf O Hf O Hf Hf Hf O O O O O P Nd O O O P Nd P O O O O O Nd O Nd O O P O O O", "tags": "011000001100101101111111010100100110011011101011111001101100001100000110122221121212221222111222221221211121111121112211121121211222111122212122111111111111111111111111", "positions_angstrom": [[5.218, 5.362, 8.01], [0.251, 6.906, 12.647], [8.36, 3.927, 9.288], [4.324, 3.213, 6.121], [1.137, 1.319, 5.937], [6.629, 0.207, 6.139], [0.399, 10.289, 8.091], [4.559, 6.758, 7.451], [10.108, 5.784, 10.152], [4.303, 9.779, 10.731], [2.836, 3.386, 5.479], [2.194, 7.564, 6.667], [0.582, 8.245, 10.192], [7.838, 1.337, 8.257], [1.517, 2.142, 9.231], [7.884, 6.691, 9.227], [4.456, 1.588, 6.25], [8.83, 9.244, 9.336], [5.319, 9.253, 12.999], [10.262, 1.554, 13.427], [5.319, 5.48, 9.571], [3.86, 10.265, 9.247], [2.588, 0.825, 9.281], [6.458, 2.906, 11.697], [0.028, 6.51, 5.518], [9.328, 0.254, 13.68], [10.154, 7.907, 7.672], [10.332, 7.071, 11.14], [5.563, 3.87, 5.245], [4.366, 4.037, 7.544], [2.07, 1.404, 13.001], [4.326, 9.26, 6.298], [7.028, 4.199, 5.947], [8.945, 5.417, 9.049], [8.788, 7.715, 11.416], [3.38, 8.829, 8.663], [7.637, 2.713, 6.155], [5.049, 7.089, 11.602], [4.966, 2.566, 10.989], [1.472, 2.885, 6.216], [3.805, 4.839, 11.6], [6.62, 8.8, 10.581], [5.269, 8.704, 11.469], [0.607, 7.782, 6.349], [3.527, 3.267, 11.352], [0.201, 0.11, 6.47], [7.95, 8.1, 10.062], [6.448, 4.59, 11.679], [1.176, 1.644, 14.353], [9.4, 2.883, 13.713], [4.79, 0.59, 14.835], [1.792, 2.91, 7.807], [9.182, 0.542, 6.158], [5.206, 5.534, 11.169], [8.594, 2.312, 9.432], [9.522, 5.233, 7.568], [7.672, 2.145, 10.823], [2.262, 3.069, 10.362], [10.381, 8.952, 8.904], [7.81, 1.194, 6.655], [5.103, 0.162, 6.691], [3.623, 8.076, 7.238], [0.717, 1.363, 12.058], [10.306, 2.093, 9.438], [5.194, 0.178, 8.299], [0.514, 9.245, 5.634], [6.644, 5.122, 7.242], [0.252, 3.848, 5.742], [9.777, 5.136, 5.981], [4.126, 9.945, 13.923], [3.053, 2.698, 12.828], [8.309, 4.967, 5.259], [0.609, 9.81, 20.999], [5.512, 8.451, 22.93], [5.513, 5.732, 22.746], [2.015, 6.987, 24.328], [2.014, 5.733, 22.746], [4.044, 1.721, 20.231], [9.047, 5.774, 20.69], [5.51, 1.731, 24.319], [0.177, 8.705, 17.765], [3.76, 0.438, 24.684], [8.797, 3.112, 16.335], [7.261, 9.569, 23.216], [0.262, 4.324, 23.234], [2.009, 3.206, 22.937], [1.773, 8.466, 15.88], [7.258, 2.878, 24.753], [9.008, 1.731, 24.322], [9.011, 3.21, 22.941], [8.944, 2.216, 18.865], [5.8, 5.445, 20.62], [1.53, 10.484, 16.362], [7.26, 8.133, 24.75], [2.005, 0.483, 22.733], [9.015, 5.738, 22.752], [9.008, 0.484, 22.733], [2.013, 8.453, 22.93], [0.072, 4.469, 21.069], [0.259, 2.878, 24.755], [5.51, 0.48, 22.732], [5.512, 5.022, 15.077], [3.761, 4.321, 23.226], [2.003, 0.97, 20.706], [7.329, 5.278, 16.797], [7.19, 8.327, 19.511], [3.763, 8.135, 24.749], [3.838, 3.419, 19.239], [4.331, 7.806, 18.087], [0.034, 3.423, 19.409], [6.908, 1.614, 20.329], [2.861, 7.637, 19.387], [5.512, 6.985, 24.329], [1.026, 5.034, 18.133], [7.373, 6.956, 20.887], [6.22, 2.507, 16.666], [7.258, 0.437, 24.689], [3.765, 5.69, 24.701], [3.6, 9.944, 21.143], [8.79, 9.892, 18.934], [0.055, 1.784, 20.744], [3.762, 9.57, 23.212], [5.517, 9.379, 19.029], [1.505, 4.775, 15.687], [7.262, 5.69, 24.706], [5.776, 4.07, 19.008], [9.012, 8.456, 22.938], [1.93, 2.754, 19.443], [7.518, 3.511, 17.935], [5.512, 3.205, 22.934], [0.27, 5.691, 24.709], [2.008, 1.731, 24.321], [7.378, 4.43, 21.167], [5.403, 0.287, 20.619], [8.713, 0.875, 20.465], [10.158, 7.299, 20.159], [0.263, 9.572, 23.214], [0.257, 0.436, 24.689], [9.014, 6.988, 24.334], [1.093, 8.455, 19.649], [7.261, 4.324, 23.231], [8.923, 4.764, 18.944], [3.759, 2.879, 24.75], [0.266, 8.134, 24.748], [3.365, 4.457, 17.398], [8.858, 9.854, 16.329], [9.17, 9.112, 17.598], [9.605, 4.756, 15.191], [6.455, 2.435, 13.239], [5.678, 6.846, 19.159], [3.956, 4.549, 20.862], [6.423, 6.036, 15.776], [7.598, 1.479, 15.018], [2.595, 0.256, 17.43], [8.268, 7.875, 17.8], [3.338, 1.562, 17.338], [1.945, 0.027, 18.841], [2.528, 6.766, 16.895], [7.495, 6.652, 14.803], [4.391, 2.921, 15.37], [0.167, 7.676, 15.205], [9.065, 8.325, 13.855], [5.551, 7.119, 16.475], [7.286, 9.703, 21.047], [2.058, 5.23, 17.031], [3.462, 9.458, 17.235], [3.217, 8.763, 14.61], [2.987, 0.11, 12.933]]}, "structure_after_r2SCAN": {"cell_angstrom": [10.5, 10.5, 30.0], "elements": "Si O O Si O O O O O O O O O O Si O O O O Si O Si O Si O O O Si O O Si O Si Si O O O O O Si O O Si Si Si Si Si O O O O O O Si Si O O O Si Si Si Si O O O O O O Si Si O O O O O Hf O O Hf Hf O O O Hf Hf O Hf O Hf O O Hf O O O O O O O O O O Hf Hf O Hf O Hf Hf Hf O O Hf O O O O O O O O Hf O O O O O O Hf O O Hf O Hf Hf O Hf O Hf Hf Hf O O O O O P Nd O O O P Nd P O O O O O Nd O Nd O O P O O O", "tags": "011000001100101101111111010100100110011011101011111001101100001100000110122221121212221222111222221221211121111121112211121121211222111122212122111111111111111111111111", "positions_angstrom": [[5.218, 5.362, 8.01], [0.568, 6.829, 12.469], [8.42, 3.876, 9.308], [4.324, 3.213, 6.121], [1.137, 1.319, 5.937], [6.629, 0.207, 6.139], [0.399, 10.289, 8.091], [4.559, 6.758, 7.451], [10.229, 5.719, 10.096], [4.33, 9.725, 10.744], [2.836, 3.386, 5.479], [2.194, 7.564, 6.667], [0.666, 8.232, 10.12], [7.838, 1.337, 8.257], [1.538, 2.112, 9.234], [7.966, 6.608, 9.254], [4.456, 1.588, 6.25], [8.862, 9.218, 9.393], [5.775, 9.196, 12.801], [10.567, 1.096, 13.368], [5.359, 5.431, 9.571], [3.881, 10.248, 9.259], [2.619, 0.809, 9.26], [6.468, 2.805, 11.705], [0.028, 6.51, 5.518], [9.641, -0.202, 13.646], [10.154, 7.907, 7.672], [10.472, 7.029, 11.038], [5.563, 3.87, 5.245], [4.366, 4.037, 7.544], [2.404, 1.197, 13.174], [4.326, 9.26, 6.298], [7.028, 4.199, 5.947], [9.013, 5.355, 9.064], [8.918, 7.634, 11.422], [3.38, 8.829, 8.663], [7.637, 2.713, 6.155], [5.068, 7.018, 11.598], [4.97, 2.478, 11.008], [1.472, 2.885, 6.216], [3.812, 4.77, 11.581], [6.604, 8.624, 10.344], [5.36, 8.61, 11.354], [0.607, 7.782, 6.349], [3.536, 3.192, 11.381], [0.201, 0.11, 6.47], [8.034, 8.008, 10.081], [6.438, 4.487, 11.706], [1.354, 1.386, 14.422], [9.646, 2.417, 13.481], [5.683, 0.096, 14.946], [1.792, 2.91, 7.807], [9.182, 0.542, 6.158], [5.221, 5.459, 11.17], [8.618, 2.264, 9.446], [9.522, 5.233, 7.568], [7.682, 2.082, 10.815], [2.26, 3.007, 10.401], [10.381, 8.952, 8.904], [7.81, 1.194, 6.655], [5.103, 0.162, 6.691], [3.623, 8.076, 7.238], [1.166, 0.843, 12.126], [10.331, 2.03, 9.486], [5.194, 0.178, 8.299], [0.514, 9.245, 5.634], [6.644, 5.122, 7.242], [0.252, 3.848, 5.742], [9.777, 5.136, 5.981], [4.762, 9.678, 13.995], [3.13, 2.622, 12.868], [8.309, 4.967, 5.259], [1.436, 9.251, 20.822], [6.369, 7.902, 22.734], [6.37, 5.182, 22.549], [2.872, 6.437, 24.131], [2.872, 5.183, 22.549], [4.918, 1.199, 20.007], [9.883, 5.178, 20.479], [6.367, 1.182, 24.122], [1.038, 8.022, 17.6], [4.617, -0.112, 24.487], [9.346, 2.362, 16.18], [8.118, 9.019, 23.02], [1.12, 3.774, 23.037], [2.866, 2.657, 22.74], [2.487, 7.869, 15.738], [8.116, 2.329, 24.557], [9.866, 1.182, 24.125], [9.869, 2.66, 22.744], [9.921, 1.55, 18.628], [6.623, 4.914, 20.451], [2.242, 9.914, 16.179], [8.118, 7.583, 24.553], [2.862, -0.067, 22.536], [9.873, 5.188, 22.555], [9.866, -0.065, 22.536], [2.871, 7.904, 22.733], [0.902, 3.902, 20.892], [1.117, 2.328, 24.558], [6.367, -0.069, 22.535], [6.215, 4.503, 15.04], [4.619, 3.772, 23.029], [2.862, 0.418, 20.519], [8.126, 4.612, 16.678], [8.015, 7.768, 19.376], [4.621, 7.585, 24.552], [4.648, 2.917, 19.073], [5.179, 7.357, 17.928], [0.896, 2.838, 19.245], [7.792, 1.068, 19.82], [3.711, 7.088, 19.185], [6.37, 6.435, 24.132], [1.876, 4.527, 18.137], [8.238, 6.401, 20.726], [6.797, 2.013, 16.624], [8.116, -0.113, 24.492], [4.622, 5.14, 24.504], [4.473, 9.414, 20.923], [9.675, 9.248, 18.751], [0.907, 1.219, 20.603], [4.62, 9.02, 23.016], [6.378, 8.879, 18.824], [2.039, 4.201, 15.661], [8.12, 5.14, 24.51], [6.564, 3.589, 18.855], [9.87, 7.906, 22.742], [2.784, 2.187, 19.315], [8.271, 2.748, 17.898], [6.37, 2.656, 22.738], [1.127, 5.141, 24.512], [2.866, 1.182, 24.124], [8.206, 3.87, 20.971], [6.262, -0.222, 20.397], [9.62, 0.285, 20.215], [11.024, 6.711, 20.02], [1.121, 9.022, 23.018], [1.114, -0.113, 24.493], [9.872, 6.438, 24.138], [1.944, 7.868, 19.509], [8.119, 3.774, 23.034], [9.726, 4.094, 18.763], [4.617, 2.329, 24.553], [1.124, 7.584, 24.551], [4.079, 3.87, 17.173], [9.657, 9.063, 16.17], [10.021, 8.396, 17.459], [10.154, 4.081, 15.134], [6.522, 2.25, 13.228], [6.452, 6.379, 19.084], [4.778, 4.005, 20.713], [7.212, 5.428, 15.718], [7.924, 1.081, 14.764], [3.305, -0.284, 17.236], [9.133, 7.167, 17.744], [3.973, 1.054, 17.113], [2.682, -0.521, 18.66], [3.273, 6.177, 16.692], [8.296, 6.009, 14.726], [5.025, 2.496, 15.316], [0.923, 7.124, 15.019], [9.628, 7.876, 13.943], [6.428, 6.584, 16.405], [8.129, 9.212, 20.852], [2.76, 4.684, 16.912], [4.238, 8.966, 17.082], [3.926, 8.368, 14.473], [3.583, 0.159, 13.39]]}, "notes_on_the_results": {"known_limit": "Where our DFT code holds a lanthanide's 4f shell in the core, it uses pslibrary's PAW files with an added f projector. That projector was set by agreement with VASP, so a repeat in VASP isn't wholly independent. "}, "run_times": ["melt and quench of 2 cells with the learned potential PET-MAD, 64 runs (168 atoms): 2,090 to 5,038 s each on 4 vCPUs (AMD EPYC, Intel Xeon).", "r²SCAN relaxation in our DFT code, 128 runs (168 atoms): 156 to 801 s each on 16 vCPUs (AMD EPYC, Intel Xeon).", "HSE06 single point in our DFT code, 4 runs (168 atoms): 459 to 855 s each on 16 vCPUs (AMD EPYC, Intel Xeon)."]}